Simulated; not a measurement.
{"title": "Diffusion of Os through ZrC, by Zr vacancies", "series": ["Guests in ZrC, on the Zr site", "Os in conducting carbides, on a metal's site"], "method": "Plane-wave PAW DFT in our DFT code, in a neutral periodic cell of the ideal crystal, of fixed size, at 0 K, with no zero-point energy or spin–orbit coupling. The learned potentials PET-MAD-S 1.6 and PET-OMat-S 1.0 proposed starting structures, and give none of the values. r²SCAN relaxed them with quicker settings: a 2×2×2 k-mesh, a smearing of 0.2 eV, coarser grids, larger cores for a host's late metals, and plane waves that fade out around 390 eV. r²SCAN's energies are single points at those structures, on a 5×5×5 mesh (interpolated from a coarser one) with that cutoff at 570 eV and a search for lower electronic and magnetic states, and are extrapolated from a smearing of 0.1 eV to none. PBEsol, RPBE and optB86b-vdW gave single points on the coarse mesh, with spin only where r²SCAN has moments and with those structures stretched to each one's own lattice, and take r²SCAN's correction for the mesh.", "search": "As the barrier was high, each potential led a search of its own. In the one that is kept, the potential found 133 forms and tried 478 paths between them. Over both, r²SCAN made 82 relaxations, screened the saddles that could matter by single points, and made 63 climbing-image elastic bands, from bent starts. No saddle's vibrations were calculated. The search allows one vacancy, within 6.0 Å of the guest, and at most one host atom on a wrong site, so it leaves out clusters of vacancies. This is diffusion through the perfect lattice, while in a real film grain boundaries are often much faster.", "definitions": "The migration barrier is the highest saddle of the lowest path found on which the guest can travel without end, over the defect's lowest form. The pair has to travel as a whole, so the vacancy must also get round the guest, or leave it and come back. A binding energy is positive where the two attract. The activation energies are the highest saddle over the lone guest on its site, with and without the cost of making the vacancy, and hold at low temperature while few guests are paired. But where a vacancy costs less than the binding energy, most guests on these sites are paired in equilibrium, so the one with equilibrium vacancies counts from the pair, and equals the migration barrier. Clusters aren't allowed for. A guest that prefers another sort of site has to pay that difference too. A removed host atom goes to a reservoir at either of two limits. Each is where the host meets that pure element (hexagonal close-packed Zr; diamond) or, if that comes first, where the other element's vacancies cost nothing. Each method has its own limits, which are named as in r²SCAN. These are outer bounds, which ignore antisites, the host's other compounds and any that the guest would form. A relaxation volume is by how much the defect would swell a free crystal, and directions are on the conventional cell's three axes.", "known_errors": "Against measurements, the main method's activation energies with equilibrium vacancies, taken at a pure element's chemical potential or midway between the two and not at these records' narrower limits, were 51% off on average (2.25 eV, and at worst 101% too high, for Mo in MoSi₂) for 10 cases in TiC, ZrC, NbC, NiAl, MoSi₂, TiSi₂, CoSi₂ and TiN, and 9 were too high. That misses our mark for the values. The other functionals erred alike. The cell's size and the search's limits explain a part. The rest, which wasn't tested, is probably that real samples are off stoichiometry, and diffuse by clusters of defects or along boundaries. So diffusion in a real film may be many decades faster. The barrier wasn't checked apart from the other terms. In tests, a final mesh 1.6 times as dense moved 9 barriers by 0.01 eV on average (0.4% of their size, and 0.03 eV at most), and 21 vacancies' formation energies by 0.03 eV on average (1.4% of their size, and 0.13 eV at most). Cells of twice the size moved 14 barriers by 0.09 eV on average (3.0% of their size, and 0.39 eV at most), and 12 vacancies' formation energies by 0.07 eV on average (2.3% of their size, and 0.29 eV at most). VASP in our DFT code's place moved 7 barriers by 0.01 eV on average (0.3% of their size, and 0.02 eV at most), and 4 vacancies' formation energies by 0.01 eV on average (0.3% of their size, and 0.02 eV at most). The search can miss a lower path or form. Of 53 routes that a test searched again, twice as hard and with other potentials, 4 ended with a saddle or a resting form over 0.1 eV lower, and 2 with one that much higher, by up to 23% of the barrier. Binding energies are less sure in proportion. The denser mesh moved 7 of them by 0.03 eV on average (9% of their size, and 0.06 eV at most), and the larger cells moved 10 by 0.04 eV (10%, and 0.14 eV at most).", "host": {"name": "ZrC", "structure": "rock salt", "space_group": "Fm-3m (225)", "r²SCAN lattice constants, Å": [4.712, 4.712, 4.712], "r²SCAN bulk modulus, GPa": 230, "supercell": "128 sites, at least 13.33 Å from their images", "formation energy, eV per atom": {"r²SCAN": -1.06, "RPBE": -0.92, "optB86b-vdW": -0.99}, "r²SCAN mean Bader charges, e": {"Zr": 2.0, "C": -2.0}, "r²SCAN chemical potentials, in eV from the pure elements'": {"Zr-rich (where C vacancies cost nothing)": {"Zr": -0.98, "C": -1.14}, "C-rich": {"Zr": -2.13, "C": 0.0}}}, "values": {"migration barrier, eV": {"r²SCAN": 5.12, "RPBE": 5.03, "optB86b-vdW": 5.36}, "vacancy's formation energy, eV": {"against pure Zr": {"r²SCAN": 8.07, "RPBE": 7.06, "optB86b-vdW": 8.17}, "Zr-rich (where C vacancies cost nothing)": {"r²SCAN": 7.08, "RPBE": 6.09, "optB86b-vdW": 7.38}, "C-rich": {"r²SCAN": 5.94, "RPBE": 5.21, "optB86b-vdW": 6.19}}, "activation energy with equilibrium vacancies, eV": {"Zr-rich (where C vacancies cost nothing)": {"r²SCAN": 10.57, "RPBE": 9.47, "optB86b-vdW": 10.97}, "C-rich": {"r²SCAN": 9.42, "RPBE": 8.59, "optB86b-vdW": 9.78}}, "the lone vacancy": "It rebuilds itself, which gains 1.78 eV in r²SCAN with the quicker settings. Empty or shared sites: Zr, C, C. An atom of C lies off the sites, 1.35 Å from an atom of C. An atom of C lies off the sites, 1.35 Å from an atom of C.", "binding energy of the lowest pair, eV": {"r²SCAN": 1.64, "RPBE": 1.66}, "the path's highest hop that moves the guest": {"in which": "the guest moves 3.41 Å", "its top over the lowest pair, eV": {"r²SCAN": 4.85, "RPBE": 4.84, "optB86b-vdW": 4.81}}, "directions": "That barrier is for travel in all three dimensions."}, "rates": {"about": "Each is log₁₀ of a rate in s⁻¹, as ν exp(−E/kT) with that functional's energy. ν is 2.8 THz, the frequency in a sine-shaped well of the limiting hop's r²SCAN height, length and mass. That leaves out the entropy and the number of equivalent hops, which can add two or more decades, and an error of 0.1 eV is 0.75 decades at 400 °C.", "one pair's passages over the highest saddle": {"100 °C": {"r²SCAN": -56.7, "RPBE": -55.5, "optB86b-vdW": -59.9}, "400 °C": {"r²SCAN": -25.9, "RPBE": -25.2, "optB86b-vdW": -27.7}, "800 °C": {"r²SCAN": -11.6, "RPBE": -11.2, "optB86b-vdW": -12.7}}}, "the lowest form, in r²SCAN": {"form": "The guest is on a site of Zr, 0.47 Å from its centre. Empty or shared sites: C (2.7 Å from the guest), C (2.7 Å from the guest), Zr (3.8 Å from the guest). An atom of C (4.5 Å from the guest) lies off the sites, 1.46 Å from an atom of C. An atom of C (4.5 Å from the guest) lies off the sites, 1.46 Å from an atom of C.", "guest's nearest atoms' distances, Å": {"C": [2.03, 2.03, 2.15, 2.15]}, "guest's Bader charge, e": 0.35, "guest's Bader volume, Å³": 20.5, "guest's moment, μB": 0.0, "relaxation volume, Å³": -8.8, "atoms around the guest (x y z from it, Å)": "C 0.00 -0.30 -2.01; C 0.00 2.01 0.31; C -2.09 -0.35 0.35; C 2.09 -0.35 0.35; Zr 0.00 2.06 -2.06; Zr 2.34 2.03 0.33; Zr -2.34 -0.33 -2.03; Zr -2.34 2.04 0.33; Zr 2.34 -0.33 -2.04; Zr 0.00 -2.71 -2.13; Zr 0.00 2.13 2.71"}, "the highest saddle, in r²SCAN": {"on a hop in which": "an atom of Zr moves 3.26 Å", "guest's nearest atoms' distances, Å": {"C": [1.9, 2.1, 2.15, 2.35, 2.35]}, "guest's Bader charge, e": 0.47, "guest's Bader volume, Å³": 17.7, "guest's moment, μB": 0.0, "relaxation volume, Å³": 4.9, "atoms around the guest (x y z from it, Å)": "C -0.02 0.57 1.81; C -0.01 -2.09 0.21; C -0.01 0.25 -2.13; C -2.33 0.27 0.23; C 2.33 0.25 0.24; Zr -0.01 -2.09 -2.12; Zr -2.32 0.27 -2.07; Zr 2.32 0.27 -2.08; Zr 2.34 -2.07 0.23; Zr -2.35 -2.07 0.25; C 0.03 0.75 3.08; Zr -0.01 -2.05 2.60; Zr 0.00 2.63 -2.19"}, "path": {"about": "Energies here are r²SCAN's with the quicker settings, over form A, which is the lowest with the final ones. These hops can be repeated without end, and each round advances the guest by 1.67 Å along [1 1 0] on average.", "forms": {"A": {"energy, eV": 0.0, "form": "The guest is on a site of Zr, 0.47 Å from its centre. Empty or shared sites: C (2.7 Å from the guest), C (2.7 Å from the guest), Zr (3.8 Å from the guest). An atom of C (4.5 Å from the guest) lies off the sites, 1.46 Å from an atom of C. An atom of C (4.5 Å from the guest) lies off the sites, 1.46 Å from an atom of C."}, "B": {"energy, eV": 0.54, "form": "The guest is on a site of Zr, 0.47 Å from its centre. Empty or shared sites: C (2.7 Å from the guest), C (2.7 Å from the guest), Zr (3.8 Å from the guest). An atom of C (3.7 Å from the guest) lies off the sites, 1.35 Å from an atom of C. An atom of C (4.3 Å from the guest) lies off the sites, 1.45 Å from an atom of C."}, "C": {"energy, eV": 1.28, "form": "The guest is on a site of Zr, 0.33 Å from its centre. Empty or shared sites: C (2.6 Å from the guest), Zr (3.7 Å from the guest). An atom of C (3.8 Å from the guest) lies off the sites, 1.51 Å from an atom of C."}, "D": {"energy, eV": 0.51, "form": "The guest is on a site of Zr, 0.37 Å from its centre. Empty or shared sites: C (2.7 Å from the guest), Zr (3.4 Å from the guest). An atom of C (4.1 Å from the guest) lies off the sites, 1.34 Å from an atom of C."}, "E": {"energy, eV": 0.75, "form": "The guest is on a site of Zr, 0.36 Å from its centre. Empty or shared sites: C (2.6 Å from the guest), Zr (3.7 Å from the guest). An atom of C (3.2 Å from the guest) lies off the sites, 1.34 Å from an atom of C."}, "F": {"energy, eV": 2.01, "form": "The guest is on a site of Zr, 0.43 Å from its centre. Empty or shared sites: C (2.7 Å from the guest), Zr (3.8 Å from the guest). An atom of C (2.1 Å from the guest) lies off the sites, 1.33 Å from an atom of C."}, "G": {"energy, eV": 1.91, "form": "The guest is on a site of Zr, 0.52 Å from its centre. Empty or shared sites: C (2.7 Å from the guest), Zr (3.9 Å from the guest). An atom of C (1.9 Å from the guest) lies off the sites, 1.26 Å from an atom of C."}, "H": {"energy, eV": 3.74, "form": "The guest is on a site of Zr, 0.43 Å from its centre. Empty or shared sites: C (2.7 Å from the guest), C (2.7 Å from the guest), Zr (3.8 Å from the guest), C (5.7 Å from the guest). An atom of C (1.9 Å from the guest) lies off the sites, 1.27 Å from an atom of C. An atom of C (3.2 Å from the guest) lies off the sites, 1.27 Å from an atom of C. An atom of C (6.5 Å from the guest) lies off the sites, 1.52 Å from an atom of C."}, "I": {"energy, eV": 3.59, "form": "The guest is on a site of Zr, 0.44 Å from its centre. Empty or shared sites: C (2.7 Å from the guest), C (2.7 Å from the guest), C (5.7 Å from the guest), Zr (6.2 Å from the guest). An atom of C (1.9 Å from the guest) lies off the sites, 1.29 Å from an atom of C. An atom of C (3.1 Å from the guest) lies off the sites, 1.29 Å from an atom of C. An atom of C (6.6 Å from the guest) lies off the sites, 1.35 Å from an atom of C."}, "J": {"energy, eV": 1.53, "form": "The guest is on a site of Zr, 0.08 Å from its centre. Empty or shared sites: C (5.3 Å from the guest), Zr (5.8 Å from the guest). An atom of C (6.3 Å from the guest) lies off the sites, 1.34 Å from an atom of C."}, "K": {"energy, eV": 2.23, "form": "The guest is on a site of Zr, 0.33 Å from its centre. Empty site: Zr (3.0 Å from the guest)."}, "L": {"energy, eV": 2.06, "form": "The guest is on a site of Zr, 0.62 Å from its centre. Empty or shared sites: C (2.8 Å from the guest), Zr (3.4 Å from the guest). An atom of C (2.0 Å from the guest) lies off the sites, 1.53 Å from an atom of C."}, "M": {"energy, eV": 0.44, "form": "The guest is on a site of Zr, 0.36 Å from its centre. Empty or shared sites: C (2.6 Å from the guest), Zr (3.4 Å from the guest). An atom of C (4.2 Å from the guest) lies off the sites, 1.34 Å from an atom of C."}, "N": {"energy, eV": 0.47, "form": "The guest is on a site of Zr, 0.35 Å from its centre. Empty or shared sites: C (2.6 Å from the guest), Zr (3.4 Å from the guest). An atom of C (4.6 Å from the guest) lies off the sites, 1.34 Å from an atom of C."}}, "hops": [{"from": "A", "to": "B", "in which": "an atom of C moves 1.29 Å", "top, eV": 0.76}, {"from": "B", "to": "C", "in which": "an atom of C moves 1.73 Å", "top, eV": 1.87}, {"from": "C", "to": "D", "in which": "an atom of C moves 0.75 Å and an atom of C moves 0.62 Å", "top, eV": 1.49}, {"from": "D", "to": "E", "in which": "an atom of C moves 1.33 Å", "top, eV": 1.49}, {"from": "E", "to": "F", "in which": "an atom of C moves 1.17 Å", "top, eV": 2.28}, {"from": "F", "to": "G", "in which": "an atom of C moves 0.95 Å", "top, eV": null, "note": "Its top wasn't converged in DFT, but was judged to lie below the highest."}, {"from": "G", "to": "H", "in which": "an atom of C moves 2.12 Å", "top, eV": null, "note": "Its top wasn't converged in DFT, but was judged to lie below the highest."}, {"from": "H", "to": "I", "in which": "an atom of Zr moves 3.26 Å", "top, eV": 5.18}, {"from": "I", "to": "J", "in which": "an atom of C moves 2.66 Å", "top, eV": null, "note": "Its top wasn't converged in DFT, but was judged to lie below the highest."}, {"from": "J", "to": "J", "in which": "an atom of C moves 2.7 Å and an atom of C moves 1.13 Å", "top, eV": null, "note": "Its top wasn't converged in DFT, but was judged to lie below the highest."}, {"from": "J", "to": "I", "in which": "an atom of C moves 2.66 Å", "top, eV": null, "note": "Its top wasn't converged in DFT, but was judged to lie below the highest."}, {"from": "I", "to": "H", "in which": "an atom of Zr moves 3.26 Å", "top, eV": 5.18}, {"from": "H", "to": "G", "in which": "an atom of C moves 2.12 Å", "top, eV": null, "note": "Its top wasn't converged in DFT, but was judged to lie below the highest."}, {"from": "G", "to": "F", "in which": "an atom of C moves 0.95 Å", "top, eV": null, "note": "Its top wasn't converged in DFT, but was judged to lie below the highest."}, {"from": "F", "to": "K", "in which": "an atom of C moves 1.7 Å", "top, eV": 4.23}, {"from": "K", "to": "L", "in which": "an atom of C moves 1.87 Å", "top, eV": 3.47}, {"from": "L", "to": "M", "in which": "the guest moves 3.41 Å", "top, eV": 4.9}, {"from": "M", "to": "N", "in which": "an atom of C moves 1.28 Å", "top, eV": 1.09}, {"from": "N", "to": "D", "in which": "an atom of C moves 1.26 Å", "top, eV": 1.12}, {"from": "D", "to": "C", "in which": "an atom of C moves 0.75 Å and an atom of C moves 0.62 Å", "top, eV": 1.49}, {"from": "C", "to": "B", "in which": "an atom of C moves 1.73 Å", "top, eV": 1.87}, {"from": "B", "to": "A", "in which": "an atom of C moves 1.29 Å", "top, eV": 0.76}]}, "run_times": ["r²SCAN relaxation of the perfect supercell, in our DFT code (128 atoms): 56 s on 16 vCPUs (AMD EPYC).", "r²SCAN single points at the full cutoff, on the fine mesh with a search for lower electronic states, and on the coarse mesh, in our DFT code, 7 runs (127 to 128 atoms): 32 to 61 s each on one H100.", "single points in PBEsol, RPBE, optB86b-vdW, in our DFT code, 4 runs (127 to 128 atoms): 10 to 29 s each on one H100.", "relaxations of a reference crystal or molecule in each functional, in our DFT code, 8 runs (2 to 8 atoms): 8 to 30 s each on 8 vCPUs (AMD EPYC, AMD EPYC 9755, Intel Xeon, Intel Xeon 6975P-C).", "a search for forms and paths with the learned potential PET-OMat-S 1.0, which only proposes structures (127 atoms): 2,877 s on 8 vCPUs (Intel Xeon).", "a stretch of the search for the lowest path, which is many r²SCAN relaxations and elastic bands, in our DFT code, 2 runs (127 atoms): 555 to 1,009 s each on one H100.", "a search for forms and paths with the learned potential PET-MAD-S 1.6, which only proposes structures (127 atoms): 8,448 s on 8 vCPUs (Intel Xeon).", "a search for single sites' forms with the learned potential PET-OMat-S 1.0, which only proposes structures, 2 runs (127 to 128 atoms): 60 to 346 s each on 4 vCPUs (AMD EPYC, Intel Xeon).", "r²SCAN relaxations of one site, in our DFT code, 2 runs (127 to 128 atoms): 310 to 669 s each on 8 vCPUs (AMD EPYC, AMD EPYC 9755)."]}